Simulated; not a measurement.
{"title": "First ligand exchange, on β-Si₃N₄(0001) with 6.0 OH and 6.0 NH per nm²: Si₂Cl₆ binds at O–H and loses Cl as HCl", "sort": "first ligand exchange", "process": "Steps of this sort occur in a precursor's half-cycle of atomic layer deposition. These molecules and this surface are one of many combinations that were calculated for comparison, and need not be a working process.", "equation": "O–H* + Si₂Cl₆ → O–Si(SiCl₃)Cl₂* + HCl", "notation": "A star marks what is bound to the surface. SiCl₃ is trichlorosilyl.", "surface": "β-Si₃N₄(0001) with 6.0 OH and 6.0 NH per nm²", "molecules": ["Si₂Cl₆, hexachlorodisilane (HCDS)", "HCl, hydrogen chloride"], "series": [{"series": "on several surfaces: Si₂Cl₆ binds at X–H and loses Cl as HCl", "what_changes": "the surface", "here": "β-Si₃N₄(0001) with 6.0 OH and 6.0 NH per nm²"}], "method": {"slab": "The slab was cut from the bulk crystal, with five atomic planes. Its lowest layers are held at the bulk's places, and their cut bonds are capped with H. Its top was annealed with the learned potential PET-MAD-S 1.6, and r²SCAN+rVV10 then chose among several forms. The cell has r²SCAN+rVV10's own lattice constants. The crystal's own narrow channels run straight through the slab, to its held back. Its lowest empty level lies at its back. For this record DFT relaxed all but the 60 held atoms of the slab's 150 (Si₄₅N₆₀H₃₆O₉), in a periodic cell of 13.16 by 13.16 Å at 120° (1.50 nm²) that is 27.5 Å high. Any DFT that went into making the slab beforehand, as for its lattice constants, was done in our DFT code, another plane-wave PAW code.", "dft": "Plane-wave PAW DFT in VASP 6.6.1, with a cutoff of 500 eV, the Γ point alone, Gaussian smearing of 0.01 eV and a dipole correction. Each gas is one molecule in a box, at the same cutoff. The PAW datasets are VASP's Cl_h, H_GW, N_GW_new, O_GW_new and Si, whose projectors are applied in real space on slabs. Structures were converged on r²SCAN+rVV10's own forces, to 0.03 eV/Å unless a doubt says otherwise, by our optimiser, in which a learned potential only chooses the next point. Each energy is then a single point from a fresh start, with its total moment held at a whole number. Where a closed shell on a slab had orbitals that polarise easily, or a narrow gap, a start with opposed moments was tried too, and a triplet if that won, if the gap was narrow or, in r²SCAN+rVV10, if one atom had filled and empty levels close together. A molecule with a small gap was tried at other total moments. Other methods began from r²SCAN+rVV10's moments, and on a slab kept an open shell's total. The lowest state is given, and that search can miss a lower one. The values in HSE06-D3(BJ), rev-vdW-DF2 and RPBE are such single points on r²SCAN+rVV10's structures, and not those methods' own minima or saddles. RPBE has no dispersion term, so can put a state that dispersion binds, as it does a large adsorbed molecule, far too high. Short launches in RPBE start each run, seed its spins, and print the charges of r²SCAN+rVV10's orbitals, which they then hold still. Their energies and forces, of which VASP can warn, aren't used.", "search": "Paths were searched with the potential PET-MAD (PET-MAD-S 1.6, learned from r²SCAN without spin), with D3(BJ) added. From 2 choices of reacting atoms it relaxed 336 poses with the bonds half made, tried to climb from 51 of them to saddles, and drove the bonds from 30 other starts, and found 15 paths, repeats included. A second learned potential made 118 further searches for saddles and relaxed 200 poses of the adsorbed gas. 3 of the lowest paths were then tried in DFT. A path, or another reaction altogether, may exist.", "zero_point_terms": "They are harmonic, from the vibrations of 11 atoms at and around the reacting bonds, with all the others held. Each is for r²SCAN+rVV10's own states, and needn't suit a method whose value is between others. DFT's are from central differences of 0.03 Å, which soften the turning of an X–H, so that a free H₂'s or HF's reads up to about 200i cm⁻¹. "}, "known_errors": ["This sort of step missed our check against measurements. Against 4 measured apparent activation energies, of silanes with silica's OH and of water with Al–CH₃, with zero-point terms added, r²SCAN+rVV10 was off by 0.27 eV on average (31% of their mean size), and too low in 2. On the same structures the error was 0.26 eV (30%) in HSE06-D3(BJ), 0.28 eV (33%) in rev-vdW-DF2, 0.48 eV (56%) in RPBE. Of 5 differences over 0.3 eV between those cases, r²SCAN+rVV10 had the right sign in 3, and was off by 0.45 eV (55%) on average. One reference was measured in supercritical CO₂, and one is our slope through two measured rates. No barrier of a metal precursor, or on a nitride, was checked. As a rough test of energies, one molecule's ligand exchanges in r²SCAN+rVV10 released this share of a whole cycle's measured heat, which includes the film's condensation: 72% for Al₂O₃. These checks, and any counts of repeated searches, are from calculations in our DFT code, another code. On our DFT code's structures for 81 cases, VASP's barriers and energies differed from that code's by a mean 0.016 eV in r²SCAN+rVV10 (1.4% of their mean size), by 0.009 eV or less in HSE06-D3(BJ) and RPBE (under 1%), and by 0.031 eV in rev-vdW-DF2 (3%). In the 38 quickest of 64 cases that were repeated whole, r²SCAN+rVV10's values differed by a median 0.013 eV (1%). But three of those searches ended with another path or site, and had values up to fourfold, or 1.5 eV, apart.", "In 97 random steps of this kind, searched with one potential, a second search with twice the tries found a path more than 0.1 eV lower, or one with no barrier, in 16, where barriers averaged 0.9 eV. Three slower ones hadn't ended, and neither search can find a mechanism that wasn't among its routes.", "In our DFT code, a finer k-mesh moved barriers and reaction energies by under 0.01 eV on average (under 1%), and by 0.17 eV at most.", "Energies are electronic ones, extrapolated to no smearing, with no zero-point, thermal or entropy terms and no spin–orbit coupling. They hold for this slab and coverage, and the slab's size wasn't varied for this case."], "doubts": ["Some of these results are doubtful; see the notes after them."], "reacting_bonds": {"where_the_product's_search_began": "at an OH bonded to one Si, with that group's own hydrogen", "bonds_to_form": ["H136–Cl156", "Si151–O133"], "bonds_to_break": ["O133–H136", "Si151–Cl156"]}, "outcome": "No path for this step was found, so the barrier is unknown. One search ended thus: “It reacted in another way first.” The product is the lowest that a separate search with the potential found, relaxed by DFT.", "values": [{"quantity": "barrier", "definition": "No path was found.", "eV": null}, {"quantity": "adsorption energy", "definition": "The energy of the adsorbed complex less that of the reactants apart. It's negative where the gas binds, before it reacts. Places near the reacting sites were searched, and DFT also began from the lowest pose of a separate search over the whole face.", "eV": {"r²SCAN+rVV10": -0.66, "HSE06-D3(BJ)": -0.75, "rev-vdW-DF2": -0.57, "RPBE": 0.53}, "agreement": "The slab's 3 methods with dispersion agree on the sign, and span 0.18 eV, or 27% of r²SCAN+rVV10's value. RPBE, without dispersion, has the opposite sign to r²SCAN+rVV10.", "zero_point_term_to_add_eV": {"r²SCAN+rVV10": 0.02}}, {"quantity": "reaction energy", "definition": "The energy of the products apart less that of the reactants apart. It's negative where the step releases energy.", "eV": {"r²SCAN+rVV10": -0.48, "HSE06-D3(BJ)": -0.62, "rev-vdW-DF2": -0.4, "RPBE": 0.49}, "agreement": "The slab's 3 methods with dispersion agree on the sign, and span 0.22 eV, or 46% of r²SCAN+rVV10's value. RPBE, without dispersion, has the opposite sign to r²SCAN+rVV10.", "zero_point_term_to_add_eV": {"r²SCAN+rVV10": -0.12}}], "notes": ["HSE06-D3(BJ)'s exact exchange is on VASP's coarser grid (PRECFOCK = Fast). "], "states": {"about": "All of these are r²SCAN+rVV10's, unless a key names another method. An atom's number is its place in the cell, and a bonded neighbour is any atom within about 1.3 times the sum of the covalent radii, which at a saddle can be a mere contact. Energies count from the surface before the step, with any arriving gas far away. Stiff vibrations are the harmonic ones above 1300 cm⁻¹, of the atoms around the reacting bonds alone. A slab's gap and edges are those of the whole thin slab at its k-points, surface states and underside included, so they aren't the material's own. Where a molecule has no bound empty level, its LUMO is a state of its box. The dipole is the whole cell's, and is positive where its positive end is on top. Bader's charges are from VASP's smooth valence density, in basins that critic2 found, and in tests lay up to 0.23 e from those of our DFT code (about 6% of Si's, and 10% of H's). Bader's charges are left out where their basins were doubtful, and on a slab with covalent bonds between like atoms, where their signs can mislead. Hirshfeld's are on another scale, and are usually several times smaller. ", "in_order": [{"state": "the surface before the step", "is": "a minimum", "lengths_Å": {"O133–H136": 0.97}, "stiff_vibrations_per_cm": [3608], "bonded_neighbours_Å": {"O133": "H136 0.97, Si85 1.63", "H136": "O133 0.97"}, "bader_charges_e": {"O133": -1.48, "H136": 0.66}, "hirshfeld_charges_e": {"O133": -0.28, "H136": 0.13}, "gap_eV": {"r²SCAN+rVV10": 4.62, "HSE06-D3(BJ)": 5.01}, "band_edges_from_the_vacuum_eV": {"r²SCAN+rVV10": {"highest_filled": -6.62, "lowest_empty": -2.0}, "HSE06-D3(BJ)": {"highest_filled": -7.26, "lowest_empty": -2.25}}, "dipole_e_Å": -1.23}, {"state": "the arriving gas", "is": "a molecule of Si₂Cl₆", "lengths_Å": {"Si151–Cl156": 2.03}, "bonded_neighbours_Å": {"Si151": "Cl158 2.03, Cl156 2.03, Cl157 2.03, Si153 2.33", "Cl156": "Si151 2.03"}, "hirshfeld_charges_e": {"Si151": 0.26, "Cl156": -0.09}, "homo_lumo_gap_eV": {"r²SCAN+rVV10": 6.09, "HSE06-D3(BJ)": 6.83}}, {"state": "the adsorbed complex", "is": "a minimum off the path, the lowest that was found with the gas whole and none of the step's bonds parted, which may lie at another site", "energy_eV": -0.66, "lengths_Å": {"Si151–Cl156": 2.04, "Cl155–O141": 3.07, "Cl152–O139": 3.09}, "stiff_vibrations_per_cm": [3544], "bonded_neighbours_Å": {"O139": "H142 0.98, Si88 1.63", "O141": "H144 0.97, Si90 1.63", "Si151": "Cl158 2.03, Cl157 2.03, Cl156 2.04, Si153 2.36", "Cl152": "Si153 2.03", "Cl155": "Si153 2.04", "Cl156": "Si151 2.04"}, "bader_charges_e": {"O139": -1.49, "O141": -1.49, "Si151": 2.18, "Cl152": -0.72, "Cl155": -0.72, "Cl156": -0.73, "sum over the atoms from the gas": 0.01}, "hirshfeld_charges_e": {"O139": -0.29, "O141": -0.29, "Si151": 0.27, "Cl152": -0.05, "Cl155": -0.05, "Cl156": -0.06}, "gap_eV": {"r²SCAN+rVV10": 4.47, "HSE06-D3(BJ)": 5.0}, "dipole_e_Å": -1.16}, {"state": "the surface after the step", "is": "a minimum", "lengths_Å": {"Si151–O133": 1.62}, "bonded_neighbours_Å": {"O133": "Si151 1.62, Si85 1.65", "Si151": "O133 1.62, Cl157 2.03, Cl158 2.05, Si153 2.33"}, "bader_charges_e": {"O133": -1.64, "Si151": 2.24}, "hirshfeld_charges_e": {"O133": -0.29, "Si151": 0.33}, "gap_eV": {"r²SCAN+rVV10": 4.6, "HSE06-D3(BJ)": 5.0}, "band_edges_from_the_vacuum_eV": {"r²SCAN+rVV10": {"highest_filled": -6.49, "lowest_empty": -1.89}, "HSE06-D3(BJ)": {"highest_filled": -7.14, "lowest_empty": -2.14}}, "dipole_e_Å": -1.12}, {"state": "the leaving gas", "is": "a molecule of HCl", "lengths_Å": {"H136–Cl156": 1.28}, "stiff_vibrations_per_cm": [2977], "bonded_neighbours_Å": {"H136": "Cl156 1.28", "Cl156": "H136 1.28"}, "bader_charges_e": {"H136": 0.3, "Cl156": -0.3}, "hirshfeld_charges_e": {"H136": 0.11, "Cl156": -0.11}, "homo_lumo_gap_eV": {"r²SCAN+rVV10": 7.79, "HSE06-D3(BJ)": 8.31}}]}, "structures": {"about": "Positions in Å of the reacting groups and the atoms that hold them, with the vacuum along +z. The slab is periodic in its plane, so two bonded atoms may be printed a cell apart. The minima and saddles are r²SCAN+rVV10's.", "the surface before the step": "Si85 1.54 2.22 13.01; O133 2.06 1.39 14.32; H136 1.87 0.44 14.25", "the surface after the step": "Si85 1.53 2.23 13.01; O133 2.01 1.39 14.35; Si151 2.15 1.56 15.95; Cl152 2.40 -1.94 16.69; Si153 1.37 -0.26 17.17; Cl154 1.62 0.16 19.14; Cl155 -0.62 -0.50 16.79; Cl157 1.10 3.18 16.60; Cl158 4.14 1.79 16.39"}, "notes_on_the_results": {"doubts": ["Off the path, the search met a minimum at -0.92 eV in r²SCAN+rVV10, in which bonds have already changed (O133–H136 parted). So there may be an easier way, and no value counts from it."]}, "run_times": ["search for the step's paths with the learned potential PET-MAD and D3(BJ), 2 runs (158 atoms): 16,319 to 18,415 s each on 16 vCPUs (AMD EPYC).", "first guesses at the step's saddles with the learned potential PET-MAD and D3(BJ), 2 runs (158 atoms): 585 to 777 s each on 16 vCPUs (AMD EPYC, Intel Xeon).", "searches for saddles and their ends with a learned potential, and not DFT, 4 runs (158 atoms): 29 to 418 s each on one shared H100.", "relaxations with a learned potential, and not DFT, 3 runs (156 to 158 atoms): 15 to 28 s each on one shared H100.", "checks of the proposed structures with the learned potential PET-MAD and D3(BJ), 3 runs (158 atoms): 38 to 63 s each on 8 vCPUs (AMD EPYC, Intel Xeon).", "r²SCAN+rVV10 relaxation in VASP, with the learned potential PET-MAD choosing the steps, 15 runs (150 to 158 atoms): 270 to 1,234 s each on 32 vCPUs (AMD EPYC, Intel Xeon).", "r²SCAN+rVV10 single point in VASP, after a rough start in RPBE, 15 runs (150 to 158 atoms): 254 to 557 s each on 32 vCPUs (AMD EPYC, Intel Xeon).", "r²SCAN+rVV10 relaxation of a molecule in VASP, with the learned potential PET-MAD choosing the steps, 2 runs (2 to 8 atoms): 35 to 668 s each on 8 vCPUs (AMD EPYC, Intel Xeon).", "r²SCAN+rVV10 single point of a molecule in VASP, after a rough start in RPBE, 2 runs (2 to 8 atoms): 76 to 175 s each on 8 vCPUs (AMD EPYC, Intel Xeon).", "r²SCAN+rVV10 search for saddles and their ends in VASP, with the learned potential PET-MAD choosing the steps, 2 runs (158 atoms): 26,090 to 39,222 s each on 32 vCPUs (AMD EPYC, Intel Xeon).", "search for the lowest product with the learned potential PET-MAD and D3(BJ) (158 atoms): 1,127 s on 16 vCPUs (AMD EPYC).", "rev-vdW-DF2 single point of a molecule in VASP, after a rough start in RPBE, 2 runs (2 to 8 atoms): 37 to 82 s each on 8 vCPUs (AMD EPYC).", "RPBE single point of a molecule in VASP, after a rough start in RPBE, 2 runs (2 to 8 atoms): 12 to 45 s each on 8 vCPUs (AMD EPYC, Intel Xeon).", "HSE06-D3(BJ) single point of a molecule in VASP, after a rough start in RPBE, 2 runs (2 to 8 atoms): 20 to 70 s each on 8 vCPUs (AMD EPYC, Intel Xeon).", "rev-vdW-DF2 single point in VASP, after a rough start in RPBE, 3 runs (150 to 158 atoms): 293 to 370 s each on 16 vCPUs (AMD EPYC).", "RPBE single point in VASP, after a rough start in RPBE, 3 runs (150 to 158 atoms): 173 to 305 s each on 16 vCPUs (AMD EPYC).", "HSE06-D3(BJ) single point in VASP, after a rough start in RPBE, 3 runs (150 to 158 atoms): 542 to 675 s each on 32 vCPUs (AMD EPYC, Intel Xeon).", "r²SCAN+rVV10 force constants by finite differences in VASP, 3 runs (150 to 158 atoms): 3,152 to 10,701 s each on 32 vCPUs (AMD EPYC, Intel Xeon).", "r²SCAN+rVV10 force constants by finite differences in VASP, 2 runs (2 to 8 atoms): 224 to 2,089 s each on 8 vCPUs (AMD EPYC, Intel Xeon)."]}